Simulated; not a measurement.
{"formula": "Sc6PtAs2S3", "space_group": "C2/m", "property": "plasma frequency and Fermi velocity", "method": {"name": "r²SCAN", "program": "The DFT code and BoltzTraP2 26.3.1", "known_error": "In our tests on 28 metals, its plasma frequencies missed the measured ones by 13% in the median and were mostly too high, most of all in the magnets Fe and FeSn, at 1.7 and 2.6 times the measured."}, "notes": ["BoltzTraP2 interpolated the bands from 1897 irreducible k-points. The sums over the Fermi surface are at 300 K, without spin–orbit coupling. The plasma frequency is Drude's, unscreened. All electrons are taken to have one mean free path λ, which isn't calculated. Correlations that make electrons heavier are left out."], "values": {"plasma_frequency_eV": 2.74, "rms_fermi_velocity_1e5_m_per_s": 3.25, "resistivity_times_mean_free_path_1e-16_ohm_m2": 23.4, "lowest_plasma_frequency_eV": 1.99, "highest_plasma_frequency_eV": 3.33, "resistivity_times_mean_free_path_along_best_axis_1e-16_ohm_m2": 16.9, "resistivity_times_mean_free_path_along_worst_axis_1e-16_ohm_m2": 38.8}, "structure": {"cell": {"a": 16.596, "b": 3.752, "c": 7.62, "beta": 104.37}, "sites": [["Sc", "4i", 0.167, 0, 0.0795], ["Sc", "4i", 0.1679, 0, 0.5816], ["Sc", "4i", 0.4971, 0, 0.2484], ["Pt", "2a", 0, 0, 0], ["As", "4i", 0.3349, 0, 0.6695], ["S", "2c", 0, 0, 0.5], ["S", "4i", 0.3303, 0, 0.1689]], "relaxed_in": "r²SCAN", "starting_structure": "a calculated one from the Alexandria database"}, "ground_state": {"method": "r²SCAN", "program": "dft", "energy_above_hull_meV_per_atom": 66, "magnetic_order": "none"}, "notes_on_the_results": {"notes": ["The plasma frequency is 3.33 eV along b, 2.73 at 5° from c and 1.99 at 5° from the normal to the bc plane, with a root mean square of 2.74. On their own k-mesh, these sums have 0.52 states per eV and atom at the Fermi level.", "The resistivity times λ is 16.9 × 10⁻¹⁶ Ω m² along b, 23.1 at 6° from the normal to the ab plane and 38.8 at 6° from a, with a harmonic mean of 23.4."]}, "run_times": {"this_property": ["r²SCAN single point with band energies, 7 runs (12 atoms, 225 k-points): from 13 s (bands at 86 k-points) to 78 s (bands at 1,897 k-points) on 16 vCPUs (AMD EPYC), summing to 3.3 min.", "BoltzTraP2, band interpolation and Boltzmann transport, 4 runs (12 atoms, 4 bands): from 3 s (86 irreducible k-points) to 18 s (1,897 irreducible k-points) on 4 vCPUs (AMD EPYC), summing to 28 s.", "Together these used 55 vCPU-minutes."]}}